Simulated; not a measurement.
{"formula": "Sr5Si2N6", "space_group": "C2/m", "property": "Bader charges", "method": {"name": "r²SCAN, with Bader's analysis of the density", "program": "our DFT code", "known_error": "In our tests on over 100 crystals, our DFT code's and VASP's mean charges of an element differed by 0.01 e in the median, and by about 0.3 e at most, in perchlorates, where our DFT code's match a calculation with all the electrons."}, "notes": ["Sites are numbered by element in the order of the structure's list, and are given only where an element's atoms differ by 0.05 e or more.", "A Bader charge is not an oxidation state: in a salt it's usually smaller, and in an alloy it also counts how the atoms share the space.", "Our own script averages the atoms' charges, and gives any maximum of the density on a bond between two like atoms of a non-metal or metalloid to those atoms.", "The remaining notes are on the crystal's structure and ground state.", "The gap in r²SCAN is typically 20 to 30% too narrow, by our tests."], "values": {"mean_charges_e": {"Sr": 1.46, "Si": 3.05, "N": -2.24}, "charges_of_unlike_sites_e": {"Sr1": 1.5, "Sr2": 1.44, "Sr3": 1.43, "Sr4": 1.47, "N1": -2.32, "N2": -2.3, "N3": -2.2, "N4": -2.2}, "mean_basin_volumes_Å3": {"Sr": 18.1, "Si": 3.7, "N": 19.5}}, "structure": {"cell": {"a": 6.623, "b": 10.349, "c": 12.771, "beta": 100.88}, "sites": [["Sr", "4g", 0, 0.1879, 0], ["Sr", "4h", 0, 0.2352, 0.5], ["Sr", "4i", 0.0945, 0, 0.7029], ["Sr", "8j", 0.0589, 0.3274, 0.7639], ["Si", "4i", 0.3334, 0, 0.4306], ["Si", "4i", 0.3533, 0, 0.9263], ["N", "4i", 0.3671, 0, 0.0677], ["N", "4i", 0.3932, 0, 0.5767], ["N", "8j", 0.2103, 0.1394, 0.3736], ["N", "8j", 0.247, 0.1417, 0.8648]], "relaxed_in": "r²SCAN", "starting_structure": "a guess, made by putting other elements into another crystal's structure, and relaxing or resizing it with learned potentials"}, "ground_state": {"method": "r²SCAN", "program": "our DFT code", "energy_above_hull_meV_per_atom": 21, "magnetic_order": "none"}, "notes_on_the_results": {"notes": ["The remaining notes are on the crystal's structure and ground state.", "The crystal lies 21 meV per atom above another structure of this formula, one from the Materials Project in space group C2/c."]}, "run_times": {"this_property": ["Our DFT code, r²SCAN single point with Bader charges (26 atoms, 108 k-points): 16 s on 16 vCPUs (AMD EPYC)."]}}